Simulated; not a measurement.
{"formula": "InSiTe", "space_group": "R-3m", "property": "doping limits", "method": {"name": "r²SCAN+rVV10 supercells of the charged native defects, at one k-point, corrected for their size, and set against HSE06's band edges", "program": "VASP 6.6.1, with our DFT code for the band edges and the permittivity, and pydefect 0.10.1 for the correction", "known_error": "Where two crystals' limits differed by 0.75 eV or more, the one with the lower value had reached the higher measured carrier density in 26 of 26 p-type pairs, mostly against three oxides, and 36 of 47 n-type ones, and in wide gaps the limits can be too hopeful by 0.7 eV or more."}, "notes": ["A limit is the Fermi level at which the first of these native defects costs nothing, and says nothing of whether a dopant dissolves or is shallow.", "The remaining notes are on the crystal's structure and ground state.", "Without spin–orbit coupling, a narrow gap in r²SCAN+rVV10 of a compound of Sb, Te, Hg or Tl can be too wide as well as too narrow.", "With spin–orbit coupling a gap in r²SCAN+rVV10 is usually too narrow, so it needn't be nearer the real one than the gap without."], "caution": "Some of these results are doubtful; see the notes after them.", "values": {"host_band_gap_eV": 0.9, "p_type_limit_above_valence_band_eV": -0.46, "n_type_limit_below_conduction_band_eV": 0.25, "growth_for_these_limits": "the best for each doping"}, "structure": {"cell": {"a": 4.104, "c": 36.788}, "sites": [["In", "6c", 0, 0, 0.2463], ["Si", "6c", 0, 0, 0.1761], ["Te", "6c", 0, 0, 0.3799]], "relaxed_in": "r²SCAN+rVV10", "starting_structure": "a guess, made by putting other elements into a structure that a learned potential had relaxed, and scaling its cell"}, "ground_state": {"method": "r²SCAN+rVV10", "program": "our DFT code", "energy_above_hull_meV_per_atom": 100, "magnetic_order": "none"}, "notes_on_the_results": {"notes": ["The limits are from vacancies of In, Si and Te; interstitial In, Si and Te; the antisites In on Si, In on Te, Si on In, Si on Te, Te on In and Te on Si. Net charges are in brackets, with any spin. The elements' usual charges are no guide here, so each is taken with its electrons paired at growing charges of both signs, up to one that is too great for it, and beyond 4 only as far as its ions' full charges lead. Unpaired electrons are tried where one of those states has a level for them. A listed state needn't be the defect's stable one anywhere in the gap, and at a high charge may include carriers that the host traps beside it. A defect that rebuilds its bonds in a way that wasn't calculated may cost less, which would make a limit too hopeful. The supercell has 48 atoms, and its images lie 10.9 Å apart. There, at one mean-value k-point, away from Γ, VASP relaxed 168 defect structures with PBEsol, and then, with r²SCAN+rVV10, each defect's best at each charge that it held. A relaxation stops, often at its first step in the second functional, once it is predicted to gain under 4 meV more in the first or 8 meV in the second, and that gain is counted. One that runs out of steps may have up to 50 meV left. The size correction (after Kumagai and Oba) uses a static permittivity of 9.0 to 12.2 by axis.", "Aligned by the mean electrostatic potential, HSE06's valence-band top lies 0.18 eV below r²SCAN+rVV10's, and its conduction-band bottom 0.12 eV above r²SCAN+rVV10's, whose gap is 0.60 eV with the supercell's settings. These values leave out spin–orbit coupling, which narrows the ground state's gap by 0.11 eV. The chemical potentials are bounded by the crystal's competing phases, calculated in our DFT code with r²SCAN+rVV10 at 0 K. Any lower form of its own formula is ignored. These energies put the crystal 100 meV per atom above its competing phases of other formulas, so it is taken as level with them, which narrows the chemical potentials' range or fixes them. No growth is in equilibrium with so unstable a crystal. Its own atoms' chemical potentials are on average 0.10 eV higher than those that are used, and one element's may be many times that, which could shift a limit either way.", "p-type limit: −0.46 eV, counted from the valence-band top into the gap, and so inside the band. Only with the Fermi level there would interstitial In (3+) and Si on In (+) cost nothing. This is with chemical potentials, counted from the elements at 0 K, of −0.20 eV for In, 0.00 eV for Si and −0.68 eV for Te, in equilibrium with elemental Si and solid InTe (structure by analogy).", "In that growth, with the Fermi level at the valence-band top, the formation energies, in the order in which the donors would pin it, are 1.39 eV for interstitial In (3+), 0.46 eV for Si on In (+), 0.98 eV for interstitial In (2+, spin 1/2), 2.01 eV for In on Te (3+), 1.46 eV for Te on Si (2+), 0.79 eV for interstitial In (+), 1.63 eV for In on Te (2+, spin 1/2), 1.83 eV for interstitial Si (2+), 1.84 eV for the Te vacancy (2+), 1.03 eV for In on Te (+), 1.12 eV for In on Si (+), 4.47 eV for interstitial Te (4+), 4.81 eV for Si on Te (4+), 3.74 eV for Si on Te (3+, spin 1/2), 3.74 eV for the In vacancy (3+), 3.75 eV for interstitial Te (3+, spin 1/2), 1.30 eV for Te on Si (+, spin 1/2), 1.35 eV for the Te vacancy (+, spin 1/2), 2.79 eV for the In vacancy (2+, spin 1/2), 5.66 eV for interstitial Si (4+), 4.32 eV for Te on In (3+), 2.88 eV for Si on Te (2+), 3.29 eV for the Si vacancy (2+), 3.32 eV for interstitial Te (2+), 3.54 eV for Te on In (2+, spin 1/2), 2.02 eV for the Si vacancy (+, spin 1/2), 2.17 eV for the In vacancy (+, spin 1), 2.42 eV for interstitial Si (+, spin 1/2), 3.04 eV for Te on In (+, spin 1), 3.24 eV for interstitial Te (+, spin 3/2) and 3.29 eV for Si on Te (+, spin 1/2). Where a defect costs more at a greater charge, by these energies it never takes that charge with the Fermi level in the gap. Interstitial In (3+) has 6 Te at 2.97 to 2.99 Å.", "n-type limit: 0.25 eV, counted from the conduction-band bottom into the gap. With the Fermi level there, In on Si (−) costs nothing. By HSE06's edges that is too near the edge to tell whether n-type doping is hindered. This is with chemical potentials, counted from the elements at 0 K, of −0.52 eV for In, 0.00 eV for Si and −0.36 eV for Te, in equilibrium with elemental Si, solid InTe (structure by analogy) and solid In₇Te₁₀ from the Materials Project. The limit depends on how stable solid InTe really is, for which only a predicted structure was used.", "In that growth, with the Fermi level at the conduction-band bottom, the formation energies, in the order in which the acceptors would pin it, are −0.25 eV for In on Si (−), 0.37 eV for the Si vacancy (2−), 1.76 eV for the In vacancy (3−), 2.36 eV for the Si vacancy (4−), 1.24 eV for the Te vacancy (2−), 1.26 eV for the In vacancy (2−, spin 1/2), 1.90 eV for Te on In (3−), 0.64 eV for the Si vacancy (−, spin 1/2), 2.91 eV for Te on Si (4−), 2.23 eV for Te on Si (3−, spin 1/2), 1.70 eV for Te on Si (2−), 1.70 eV for Te on In (2−, spin 1/2), 0.87 eV for the In vacancy (−), 1.78 eV for interstitial Si (2−), 1.79 eV for Si on Te (2−), 3.08 eV for In on Te (3−), 1.08 eV for the Te vacancy (−, spin 1/2), 4.82 eV for interstitial Si (4−), 1.48 eV for Si on In (−), 3.06 eV for interstitial Te (2−), 1.69 eV for Te on In (−), 1.72 eV for Te on Si (−, spin 1/2), 1.92 eV for In on Te (−), 1.92 eV for interstitial Si (−, spin 1/2), 2.10 eV for Si on Te (−, spin 1/2), 2.86 eV for interstitial Te (−, spin 1/2) and 3.02 eV for interstitial In (−). Where a defect costs more at a greater charge, by these energies it never takes that charge with the Fermi level in the gap. In on Si (−) has 3 Si at 2.63 Å and 1 In at 2.75 Å, where Si had 3 Si at 2.47 Å and 1 In at 2.58 Å.", "The Si vacancy (4+), the Si vacancy (3+), the Te vacancy (4+), the Te vacancy (3+), interstitial Si (3+), In on Si (3+), In on Si (2+), In on Te (5+), In on Te (4+), Si on In (3+), Si on In (2+), Te on Si (4+) and Te on Si (3+) are left out, since each doesn't hold that charge here, and takes electrons from the valence band or from distant atoms. The Si vacancy (3−), the Te vacancy (4−), the Te vacancy (3−), interstitial In (3−), interstitial In (2−), interstitial Si (3−), interstitial Te (4−), interstitial Te (3−), In on Si (3−), In on Si (2−), In on Te (2−), Si on In (3−), Si on In (2−), Si on Te (4−), Si on Te (3−), Te on In (5−) and Te on In (4−) are left out, since each doesn't hold that charge here, and gives electrons to the conduction band or to distant atoms. Whether a defect holds a charge was tested only in PBEsol or r²SCAN, so a state that is left out might be held with the Fermi level between r²SCAN's band edge and HSE06's. The p-type limit lies beyond r²SCAN's own band edge, so such a state could pin the Fermi level sooner. A hole or an electron in a wide orbital that is made of a band's own states is taken to move with that band's edge from r²SCAN to HSE06. The formation energies above include that change, which is 0.74 eV for the Si vacancy (2+), 0.18 eV for the Si vacancy (+, spin 1/2), 0.18 eV for the Te vacancy (+, spin 1/2), 0.37 eV for interstitial Si (4+), 0.12 eV for interstitial Si (+, spin 1/2), 0.37 eV for In on Si (+), 0.18 eV for In on Te (2+, spin 1/2), 0.37 eV for Si on Te (4+), 0.18 eV for Si on Te (3+, spin 1/2), 0.23 eV for the In vacancy (3−), 0.12 eV for the In vacancy (2−, spin 1/2), 0.23 eV for the Si vacancy (4−), 0.69 eV for interstitial Si (4−), 0.23 eV for interstitial Te (2−), 0.23 eV for Si on In (−), 0.23 eV for Te on Si (4−), 0.23 eV for Te on Si (−, spin 1/2) and 0.12 eV for Te on Si (3−, spin 1/2).", "The remaining notes are on the crystal's structure and ground state.", "The crystal's relaxation moved far from the starting structure."]}, "run_times": {"this_property": ["Our DFT code, r²SCAN single point, 2 runs (6 atoms): 5 s (256 k-points) and 7 s (64 k-points) on 4 vCPUs (AMD EPYC).", "Our DFT code, r²SCAN single point with band energies, 2 runs (6 atoms, 128 k-points): 5 s (bands at 3 k-points) and 8 s (bands at 89 k-points) on 4 vCPUs (AMD EPYC).", "Our DFT code, HSE06 single point with band energies (6 atoms, 100 k-points, bands at 1 k-point): 41 s on 16 vCPUs (AMD EPYC).", "Our DFT code, r²SCAN single point with band energies (6 atoms, 98 k-points, bands at 4 k-points): 6 s on 4 vCPUs (AMD EPYC).", "Our DFT code, r²SCAN DFPT Γ-point phonons, permittivity and Born charges with their ground state (6 atoms, 256 k-points, further k-points of its own for the field's response): 70 s on 16 vCPUs (AMD EPYC).", "pydefect, finite-size charge corrections, 231 runs: 1 to 4 s each on 4 vCPUs, summing to 11 min.", "Its runs, timed or not, include those on the perfect crystal, and any on an element, but not those behind its hull of competing phases."]}}